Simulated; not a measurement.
{"formula": "Ra2YUO6", "space_group": "I4/m", "property": "band gap", "method": {"name": "HSE06, without phonons or spin–orbit coupling", "program": "dft", "known_error": "We have no test on such magnets, and in our tests on four magnetic dioxides of actinides HSE06 missed the measured gap by 0.3 eV on average."}, "notes": ["Whether the gap is direct is judged in the zone of the magnetic cell, which is twice as large as the crystal's primitive cell and folds its bands.", "Spin–orbit coupling, which is left out, splits a partly filled f shell, and may change this gap markedly.", "The remaining notes are on the crystal's structure and ground state.", "Nearly all the compounds of Ra from which the hull is built are copies of like elements' compounds, so a missing competing phase is likelier than usual.", "The ground state's moments on uranium are the spins alone, without the orbital moments that spin–orbit coupling brings. The real moments on uranium, and their order, may be quite different, or they may vanish.", "r²SCAN+U can choose the wrong magnetic order, or give one to a crystal that really has none."], "caution": "The crystal's structure or ground state is in some doubt; see the notes after the results.", "values": {"band_gap_eV": 4.05, "gap_type": "direct", "least_direct_gap_eV": 4.05, "band_gap_with_spin_orbit_eV": null, "sizes_of_the_largest_moments_within_atomic_spheres_μB": {"U": 0.88}}, "structure": {"cell": {"a": 6.212, "c": 8.85}, "sites": [["Ra", "4d", 0, 0.5, 0.25], ["Y", "2a", 0, 0, 0], ["U", "2b", 0, 0, 0.5], ["O", "4e", 0, 0, 0.2557], ["O", "8h", 0.2253, 0.2865, 0]], "relaxed_in": "r²SCAN+U (U = 1 eV on uranium)", "starting_structure": "a guess, made by putting other elements into another crystal's structure, with its cell estimated from like compounds, by learned potentials and a fit to DFT's volumes"}, "ground_state": {"method": "r²SCAN+U", "program": "dft", "energy_above_hull_meV_per_atom": 0, "band_gap_eV": 2.84, "band_gap_with_spin_orbit_eV": 2.59, "magnetic_order": "antiferromagnetic", "kind_of_order_is_decided_in_this_method": false}, "notes_on_the_results": {"notes": ["HSE06 with spin–orbit coupling isn't set up here for magnets. The change that the coupling makes in r²SCAN+U would leave a gap of 3.80 eV, but what it does to this partly filled shell there needn't hold in HSE06.", "The remaining notes are on the crystal's structure and ground state.", "The magnetic order is undecided, since the lowest states are too close to rank with confidence.", "The gap depends on the order: in r²SCAN+U and on the same k-points, another state, with a net moment of 1.0 μB per formula unit, has a gap that is 0.06 eV narrower."]}, "run_times": {"this_property": ["HSE06 single point with band energies, 2 runs (20 atoms, 18 k-points, bands at 7 k-points, spin-polarised): 10 to 11 min each on 32 vCPUs (Intel Xeon).", "PBEsol+U single point, 2 runs (20 atoms, 12 k-points, spin-polarised): 17 to 19 s each on 4 vCPUs (Intel Xeon).", "PBEsol+U search for the lowest filling of the orbitals (20 atoms, 12 k-points, spin-polarised, light settings): 55 s on 4 vCPUs (Intel Xeon).", "Together these used 11 vCPU-hours."]}}